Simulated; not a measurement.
{"reaction": "[Cu(H₂O)₄]⁺ + C₅HF₆O₂⁻ ⇌ [Cu(C₅HF₆O₂)(H₂O)₂] + 2 H₂O", "what": "Binding of C₅HF₆O₂⁻, to give Cu(I) with 1 × hexafluoroacetylacetonate, at a net charge of 0", "ligand": {"name": "hexafluoroacetylacetonate", "as_a_neutral_molecule": "C₅H₂F₆O₂", "SMILES_without_its_movable_protons,_and_with_its_donors_numbered": "FC(F)(F)C(=[O:1])[CH-:3]C(C(F)(F)F)=[O:2]"}, "about": "An equilibrium in water at 25 °C and infinite dilution, of the sort that decides what wet etches, cleans and polishes dissolve and keep in solution. A complex here has one central atom, and is given in its lowest form found, with whatever number of bound waters that has. Ions and ligands are crossed to fill series, so many of these species would really precipitate, polymerise or react further, or form too slowly to be seen, and none of that is considered.", "series": ["Binding of C₅HF₆O₂⁻, to give M(I) with 1 × hexafluoroacetylacetonate, at a net charge of 0", "Binding of L, with a charge of −1, to give Cu(I) with 1 × L, at a net charge of 0", "Binding of C₅HF₆O₂⁻, to give Cu(I) with n × hexafluoroacetylacetonate, at a net charge of +1 − n"], "method": {"solvent": "There are two models of the water, both inside a continuum. The fuller one gives each solute 12 explicit outer waters, beyond any that are bound to its centre. The other has no outer waters. The continuum has no hydrogen bonds, and hydrates small or highly charged ions too weakly, so without outer waters a reaction that neutralises charge is often too favourable by many powers of ten.", "structures": "The learned potential OrbMol-v2, with a cheap continuum and corrections from DFT, searched the number of bound waters, the donors, the protons' places, the shape and the conformation. The lowest forms were then relaxed in B3LYP-D4 by PySCF, in C-PCM water with SMD's radii, with def2-SVP on H to F, def2-TZVP on heavier atoms (less the main groups' f functions), and diffuse functions on N, chalcogens and halogens. They were ranked by their free energy in ωB97M-V, the main method, less 8 kJ/mol for each bound water, which is our estimate of its gain from outer waters. The lowest was given outer waters, as were any close second and any likely form with one or two more bound waters, which may last only among outer ones. The lowest of those was then taken, by that method and the potential's vibrations, or by DFT's own where those were in doubt. It's used in every method. The model with no outer waters uses the form from which that cluster was begun, which needn't be its own lowest. Except under its clusters, a species is described below as it is with no outer waters.", "outer_waters": "The learned potential searched about 250 arrangements of the outer waters on that form, and B3LYP-D4 relaxed the whole of the likeliest cluster in which the solute keeps its protons and ligands. Its vibrations are from one-sided differences of DFT's forces, less the potential's estimate of their anharmonic error. A solute X has the chemical potential of X(H₂O)₁₂, less that of (H₂O)₁₂ at a twelfth of the liquid's concentration. One minimum so stands for the liquid's many arrangements. Bound waters may come off as it relaxes, which leaves more than 12 outer ones, and those further ones are subtracted at water's own chemical potential. The solute's conformation isn't searched again among the waters, so it may keep an inner hydrogen bond that they would really open. A free ligand, or an ion with only water's ligands, usually has the mean of two or three independent searches. Any CCSD(T) value with outer waters is ωB97M-V's, plus what CCSD(T) changes in the reaction without them, in which each proton is for this counted as H₃O⁺ less H₂O. There is none if a species has another form among the waters.", "free_energies": "All methods share the terms for nuclear motion: a rigid rotor with B3LYP-D4's unscaled harmonic vibrations, from differences of its forces, with Grimme's free-rotor entropy for modes under about 100 cm⁻¹. Small imaginary wavenumbers, which waters' nearly free turns often give, count as real. The terms include the spin's multiplicity and the symmetry number, which for a complex and its clusters is that of its donors on the nearest ideal polyhedron, halved if it's chiral and its ligand isn't. A linear complex has the whole molecule's, if that is larger. Other forms, conformers and orbital degeneracy aren't counted. Solutes are at 1 mol/L, and water is the pure liquid.", "energies": "Final energies are single points by PySCF, in the def2-TZVPD basis with density fitting, in SMD's continuum of water at 25 °C, with SMD18's radii for Br and I and at least 2 Å for each metal. Elements past Kr have def2's scalar-relativistic core potentials, and there is no other relativity, no spin–orbit coupling and no counterpoise correction. The second continuum is C-PCM, with 1.2 times the van der Waals radii (1.32 Å for H, and at least 2.4 Å for metals) and no surface tensions. The values in a vacuum are on the same structures. There most ions with two or more negative charges don't bind their last electrons, which only the basis holds in.", "water": "With outer waters, a water molecule's chemical potential is the step from (H₂O)₁₂ to (H₂O)₁₃, by the means of about 16 searches of each. Without them, it's that of one molecule in the continuum, at 55.34 mol/L.", "properties": "Charges, spins and Wiberg's bond orders are of ωB97M-V's orbitals in SMD, in intrinsic atomic orbitals that are built on the free atoms' Hartree–Fock orbitals. The frontier levels are that calculation's too, where the lowest empty one is often a diffuse state, and the dipole is about the centre of mass.", "tests": "Of 464 species that were searched again with twice the starts, 13 came out over 14 kJ/mol lower with outer waters, which is 2.5 powers of ten in a constant, and 13 as much higher. The largest fall was 25 kJ/mol. Of 925 searches of outer waters on ions that had several, 1 ended over 25 kJ/mol above their middle one, or the lower of two. Such a stray is left out, but wouldn't be noticed in a complex with a ligand, which nearly always has only one. In 189 reactions with no outer waters, ωB97M-V/def2-QZVPPD was 2.9 kJ/mol from the main method on average (4.2% of their free energies' mean size). In 189 reactions with no outer waters, ωB97M-V by Psi4 was 0.9 kJ/mol from the main method on average (1.3% of their free energies' mean size).", "runs": "The runs below include those on rival forms, whose warnings needn't apply to the forms that are used."}, "results": [{"model": "with 12 outer waters", "equation": "[Cu(H₂O)₄]⁺ + C₅HF₆O₂⁻ ⇌ [Cu(C₅HF₆O₂)(H₂O)₂] + 2 H₂O", "known_error": "Against 553 binding constants that were measured, or follow from measured constants, ωB97M-V's values with 12 outer waters were 2.5 powers of ten off on average (50% of their mean size), with a mean error of +1.8. The other methods' average misses were: PBE0-D3(BJ) 3.3, r²SCAN-D4 2.9, CCSD(T) 2.5 (on 131). Between like-charged cases that differ only in the ion or the ligand, the 2741 changes were off by 67% of their measured mean size, and 92% of the 1754 of a power of ten or more had the right sign. Within one oxidation state, the 2708 changes were off by 67% of their measured mean size, and 92% of the 1736 of a power of ten or more had the right sign. The check of ωB97M-V, whose marks were 2 powers of ten, 50% and 85%, was missed. For the 172 with a ligand that we class, like this one, as binding by two donors, the mean error was +2.3, with a standard deviation of 1.8. For the 47 with this case's charges, the mean error was +0.0, with a standard deviation of 2.1. For the 5 with this ion, the mean error was −1.1, with a standard deviation of 1.3. Too few have this ligand to give an error for those.", "scatter": "Independent searches of one solute's outer waters scatter by about 6 kJ/mol, which here is a standard deviation of about 1.4 in the value.", "log₁₀ K of binding": {"ωB97M-V": 3.0, "PBE0-D3(BJ)": 3.9, "r²SCAN-D4": 5.4}, "agreement": "The 3 methods agree in sign, and span 2.4, or 80% of ωB97M-V's value. They share the structures and the model of the water, whose errors aren't in that spread."}, {"model": "with no outer waters", "equation": "[Cu(H₂O)₄]⁺ + C₅HF₆O₂⁻ ⇌ [Cu(C₅HF₆O₂)(H₂O)₂] + 2 H₂O", "known_error": "Against 553 binding constants that were measured, or follow from measured constants, ωB97M-V's values with no outer waters were 9.3 powers of ten off on average (185% of their mean size), with a mean error of +9.3. The other methods' average misses were: PBE0-D3(BJ) 10.0, r²SCAN-D4 10.1, LC-ωPBE-D3(BJ) 10.4, CCSD(T) 9.1 (on 188). Between like-charged cases that differ only in the ion or the ligand, the 2741 changes were off by 121% of their measured mean size, and 93% of the 1754 of a power of ten or more had the right sign. Within one oxidation state, the 2708 changes were off by 120% of their measured mean size, and 93% of the 1736 of a power of ten or more had the right sign. The check of ωB97M-V, whose marks were 2 powers of ten, 50% and 85%, was missed. For the 172 with a ligand that we class, like this one, as binding by two donors, the mean error was +9.8, with a standard deviation of 4.6. For the 47 with this case's charges, the mean error was +7.4, with a standard deviation of 4.2. For the 5 with this ion, the mean error was +1.9, with a standard deviation of 2.8. Too few have this ligand to give an error for those.", "log₁₀ K of binding": {"ωB97M-V": 4.1, "PBE0-D3(BJ)": 4.7, "r²SCAN-D4": 6.5, "LC-ωPBE-D3(BJ)": 4.8}, "agreement": "The 4 methods agree in sign, and span 2.4, or 59% of ωB97M-V's value. They share the structures and the model of the water, whose errors aren't in that spread.", "in_another_continuum": {"ωB97M-V in C-PCM": 5.4}}], "free_energy's_parts_kJ_per_mol": {"ωB97M-V energy in a vacuum": -376.3, "ωB97M-V SMD solvation": 355.1, "B3LYP-D4 nuclear motion, with spin and symmetry": -2.2, "total with no outer waters": -23.5, "ωB97M-V change to the model with outer waters": 6.2, "total with 12 outer waters": -17.3}, "species": [{"species": "[Cu(H₂O)₄]⁺", "spin": "singlet", "coordination_number": 4, "shape": "tetrahedral", "bonds_to_the_centre": [{"donor": "H₂O", "B3LYP-D4_lengths_Å": [2.13, 2.135, 2.158, 2.171], "ωB97M-V_bond_orders": [0.12, 0.11, 0.1, 0.1]}], "ωB97M-V_charges_e": {"Cu": 0.76, "H₂O, on average": 0.06}, "most_positive_proton": {"on": "O", "ωB97M-V_charge_e": 0.43, "B3LYP-D4_bond_length_Å": 0.97}, "ωB97M-V_levels_eV": {"highest filled": -8.526, "lowest empty": 0.333}, "ωB97M-V_dipole_D": 4.19, "ωB97M-V_SMD_solvation_energy_kJ_per_mol": -285.2, "B3LYP-D4_zero_point_energy_kJ_per_mol": 247.7, "B3LYP-D4_symmetric_stretch_of_the_bonds_to_the_centre_cm⁻¹": 277, "symmetry_number": 12, "searched": {"relaxations by the learned potential": 264, "constitutions ranked by DFT": 9, "forms that DFT began to relax": 6}, "other_forms": [{"form": "[Cu(H₂O)₃]⁺", "spin": "singlet", "shape": "T-shaped", "donors": {"H₂O": 3}, "free_energy_above_it_with_no_outer_waters_kJ_per_mol": {"ωB97M-V": -3.2, "PBE0-D3(BJ)": -3.8, "r²SCAN-D4": -4.4, "LC-ωPBE-D3(BJ)": -6.5}}, {"form": "[Cu(H₂O)₂]⁺", "spin": "singlet", "shape": "linear", "donors": {"H₂O": 2}, "free_energy_above_it_with_no_outer_waters_kJ_per_mol": {"ωB97M-V": -0.9, "PBE0-D3(BJ)": -2.3, "r²SCAN-D4": 0.8, "LC-ωPBE-D3(BJ)": -6.2}}], "forms_compared_with_outer_waters": {"about": "Each is from its own search, and as DFT left it. Their free energies are by ωB97M-V and the learned potential's vibrations, and are unsure by about 10 kJ/mol. ", "forms": [{"form": "[Cu(H₂O)₄]⁺", "spin": "singlet", "shape": "tetrahedral", "donors": {"H₂O": 4}, "free_energy_kJ_per_mol": 0}, {"form": "[Cu(H₂O)₃]⁺", "spin": "singlet", "shape": "trigonal planar", "donors": {"H₂O": 3}, "free_energy_kJ_per_mol": 6}]}, "its_clusters_with_outer_waters": [{"hydrogen_bonds_given_to_the_outer_waters": 8, "hydrogen_bonds_taken_from_them": 4, "ωB97M-V_charge_on_them_e": 0.31, "B3LYP-D4_bonds_to_the_centre_Å": {"H₂O": [2.062, 2.175, 2.176, 2.201]}, "ωB97M-V_chemical_potential_less_that_with_no_outer_waters_kJ_per_mol": -1.8}, {"hydrogen_bonds_given_to_the_outer_waters": 8, "hydrogen_bonds_taken_from_them": 4, "ωB97M-V_charge_on_them_e": 0.32, "B3LYP-D4_bonds_to_the_centre_Å": {"H₂O": [2.064, 2.183, 2.183, 2.208]}, "ωB97M-V_chemical_potential_less_that_with_no_outer_waters_kJ_per_mol": -3.8}]}, {"species": "C₅HF₆O₂⁻", "spin": "singlet", "ωB97M-V_most_negative_donor's_charge_e": -0.64, "ωB97M-V_levels_eV": {"highest filled": -8.718, "lowest empty": 0.54}, "ωB97M-V_dipole_D": 7.58, "ωB97M-V_SMD_solvation_energy_kJ_per_mol": -195.6, "B3LYP-D4_zero_point_energy_kJ_per_mol": 166.1, "symmetry_number": 1, "searched": {"relaxations by the learned potential": 176, "constitutions ranked by DFT": 1, "forms that DFT began to relax": 5}, "its_clusters_with_outer_waters": [{"hydrogen_bonds_given_to_the_outer_waters": 0, "hydrogen_bonds_taken_from_them": 4, "ωB97M-V_charge_on_them_e": -0.23, "ωB97M-V_chemical_potential_less_that_with_no_outer_waters_kJ_per_mol": 13.3}, {"hydrogen_bonds_given_to_the_outer_waters": 0, "hydrogen_bonds_taken_from_them": 4, "ωB97M-V_charge_on_them_e": -0.21, "ωB97M-V_chemical_potential_less_that_with_no_outer_waters_kJ_per_mol": 20.0}, {"hydrogen_bonds_given_to_the_outer_waters": 0, "hydrogen_bonds_taken_from_them": 4, "ωB97M-V_charge_on_them_e": -0.23, "ωB97M-V_chemical_potential_less_that_with_no_outer_waters_kJ_per_mol": 8.4}]}, {"species": "[Cu(C₅HF₆O₂)(H₂O)₂]", "spin": "singlet", "coordination_number": 4, "shape": "distorted tetrahedral", "bonds_to_the_centre": [{"donor": "carbonyl O of C₅HF₆O₂", "B3LYP-D4_lengths_Å": [2.065, 2.082], "ωB97M-V_bond_orders": [0.13, 0.12]}, {"donor": "H₂O", "B3LYP-D4_lengths_Å": [2.098, 2.214], "ωB97M-V_bond_orders": [0.12, 0.09]}], "ωB97M-V_charges_e": {"Cu": 0.76, "C₅HF₆O₂": -0.87, "H₂O, on average": 0.06}, "most_positive_proton": {"on": "O", "ωB97M-V_charge_e": 0.432, "B3LYP-D4_bond_length_Å": 0.971}, "ωB97M-V_levels_eV": {"highest filled": -8.23, "lowest empty": -0.005}, "ωB97M-V_dipole_D": 7.78, "ωB97M-V_SMD_solvation_energy_kJ_per_mol": -64.1, "B3LYP-D4_zero_point_energy_kJ_per_mol": 294.4, "symmetry_number": 2, "searched": {"relaxations by the learned potential": 220, "constitutions ranked by DFT": 18, "forms that DFT began to relax": 9}, "other_forms": [{"form": "[Cu(C₅HF₆O₂)(H₂O)]", "spin": "singlet", "shape": "T-shaped", "donors": {"carbonyl O of C₅HF₆O₂": 2, "H₂O": 1}, "free_energy_above_it_with_no_outer_waters_kJ_per_mol": {"ωB97M-V": -6.4, "PBE0-D3(BJ)": -7.0, "r²SCAN-D4": -3.0, "LC-ωPBE-D3(BJ)": -9.9}}, {"form": "[Cu(C₅HF₆O₂)(H₂O)₃]", "spin": "singlet", "shape": "seesaw", "donors": {"carbonyl O of C₅HF₆O₂": 1, "H₂O": 3}, "free_energy_above_it_with_no_outer_waters_kJ_per_mol": {"ωB97M-V": 22.6, "PBE0-D3(BJ)": 21.5, "r²SCAN-D4": 21.3, "LC-ωPBE-D3(BJ)": 26.2}}], "B3LYP-D4_harmonic_wavenumbers_cm⁻¹": "7 14 29 36 48 56 58 63 81 88 108 112 131 138 213 247 248 261 291 312 337 340 358 394 436 457 475 507 511 524 573 581 667 737 739 771 810 815 955 1081 1087 1091 1139 1163 1173 1251 1334 1514 1569 1581 1585 1672 3258 3759 3763 3829 3838", "B3LYP-D4_atoms_Å": "Cu 0.000 0.000 0.000; F 3.303 -1.432 4.008; C 2.428 -1.883 3.094; F 3.072 -2.799 2.341; F 1.453 -2.536 3.759; C 1.819 -0.778 2.197; O 0.993 -1.220 1.364; C 2.248 0.543 2.411; C 1.789 1.643 1.668; C 2.394 3.031 1.998; F 3.166 3.047 3.096; F 3.153 3.463 0.967; F 1.419 3.942 2.179; O 0.953 1.679 0.734; H 2.981 0.723 3.192; O 0.737 -0.568 -2.009; O -2.043 -0.120 -0.461; H 1.679 -0.368 -2.130; H -2.593 0.510 0.032; H -2.432 -0.989 -0.273; H 0.291 -0.081 -2.720", "forms_compared_with_outer_waters": {"about": "Each is from its own search, and as DFT left it. Their free energies are by ωB97M-V and the learned potential's vibrations, and are unsure by about 10 kJ/mol. ", "forms": [{"form": "[Cu(C₅HF₆O₂)(H₂O)₂]", "spin": "singlet", "shape": "tetrahedral", "donors": {"carbonyl O of C₅HF₆O₂": 2, "H₂O": 2}, "free_energy_kJ_per_mol": 0}, {"form": "[Cu(C₅HF₆O₂)(H₂O)]", "spin": "singlet", "shape": "trigonal planar", "donors": {"carbonyl O of C₅HF₆O₂": 2, "H₂O": 1}, "free_energy_kJ_per_mol": 8}]}, "its_clusters_with_outer_waters": [{"hydrogen_bonds_given_to_the_outer_waters": 3, "hydrogen_bonds_taken_from_them": 4, "ωB97M-V_charge_on_them_e": 0.01, "B3LYP-D4_bonds_to_the_centre_Å": {"carbonyl O of C₅HF₆O₂": [2.045, 2.108], "H₂O": [2.123, 2.168]}, "ωB97M-V_chemical_potential_less_that_with_no_outer_waters_kJ_per_mol": -0.8}], "the_first_cluster's_B3LYP-D4_atoms_Å": "Cu 0.000 0.000 0.000; F 0.992 -0.272 5.276; C 0.666 -0.962 4.172; F 1.633 -1.881 3.971; F -0.471 -1.635 4.436; C 0.497 -0.083 2.912; O 0.094 -0.726 1.910; C 0.834 1.274 3.005; C 0.815 2.153 1.909; C 1.341 3.591 2.130; F 1.535 3.910 3.420; F 2.521 3.752 1.494; F 0.486 4.494 1.615; O 0.461 1.924 0.728; H 1.174 1.655 3.963; O 1.210 -0.490 -1.674; O -1.896 -0.238 -1.023; H 2.104 -0.061 -1.615; H -2.630 0.226 -0.592; H -2.121 -1.213 -0.976; H 0.745 -0.075 -2.433; O 3.250 -3.235 0.708; H 4.069 -3.624 0.366; H 2.608 -3.254 -0.047; O -0.770 -3.921 -2.906; H 0.023 -3.703 -2.360; H -0.710 -3.336 -3.677; O 3.418 -0.476 1.196; H 3.528 -0.041 0.324; H 3.399 -1.442 1.019; O 3.084 3.282 -1.903; H 2.091 3.281 -1.938; H 3.371 3.542 -2.792; O -0.622 0.913 -3.176; H -1.280 0.509 -2.564; H -1.006 0.868 -4.064; O -2.325 -2.863 -0.843; H -1.881 -3.247 -1.635; H -1.741 -3.120 -0.099; O 1.196 -3.168 -1.100; H 0.574 -3.207 -0.334; H 1.215 -2.215 -1.357; O 4.237 0.667 3.533; H 5.197 0.558 3.581; H 3.978 0.242 2.680; O 3.601 0.696 -1.340; H 4.328 0.387 -1.901; H 3.476 1.660 -1.557; O 0.368 3.173 -1.769; H 0.353 2.835 -0.849; H 0.011 2.436 -2.311; O -0.418 -3.335 1.186; H -0.247 -2.455 1.587; H 0.203 -3.947 1.647; O 1.632 -4.771 2.373; H 2.309 -4.305 1.827; H 1.709 -5.705 2.127"}], "run_times": ["a search by a learned potential (OrbMol-v2, with a cheap continuum), with single points by B3LYP-D4 in C-PCM water in PySCF, 3 runs (3 to 16 atoms): 18 to 115 s each on 8 vCPUs (AMD EPYC).", "relaxation of the likeliest forms by B3LYP-D4 in C-PCM water, in PySCF, 2 runs (3 to 13 atoms): 17 to 305 s each on 4 vCPUs (AMD EPYC).", "a search by a learned potential (OrbMol-v2, with a cheap continuum), with single points and forces by B3LYP-D4 in C-PCM water in PySCF (13 atoms): 83 s on 8 vCPUs (AMD EPYC).", "vibrations by B3LYP-D4 in C-PCM water, in PySCF, 4 runs (3 to 13 atoms): 5 to 208 s each on 4 vCPUs (AMD EPYC).", "def2-TZVPD single points in PySCF, in four functionals in SMD water, and in ωB97M-V also in C-PCM and a vacuum, 8 runs (3 to 18 atoms): 11 to 1,832 s each on 4 vCPUs (AMD EPYC, Intel Xeon).", "a search of outer waters by a learned potential (OrbMol-v2, with a cheap continuum), 10 runs (46 to 57 atoms): 500 to 1,048 s each on 32 vCPUs (AMD EPYC, Intel Xeon).", "relaxation with outer waters by B3LYP-D4 in C-PCM water, in PySCF, 9 runs (46 to 54 atoms): 387 to 1,689 s each on 16 vCPUs (AMD EPYC, Intel Xeon).", "def2-TZVPD single points in PySCF, in three functionals in SMD water, 4 runs (46 to 49 atoms): 637 to 1,025 s each on 16 vCPUs (AMD EPYC).", "vibrations with outer waters by B3LYP-D4 in C-PCM water, in PySCF, 13 runs (49 to 57 atoms): 1,102 to 3,075 s each on 32 vCPUs (AMD EPYC, Intel Xeon).", "relaxation of the likeliest forms by B3LYP-D4 in C-PCM water, in PySCF, 2 runs (14 to 21 atoms): 308 to 1,293 s each on 8 vCPUs (AMD EPYC, Intel Xeon).", "vibrations by B3LYP-D4 in C-PCM water, in PySCF, 5 runs (14 to 24 atoms): 216 to 1,035 s each on 16 vCPUs (AMD EPYC, Intel Xeon).", "def2-TZVPD single points in PySCF, in three functionals in SMD water, 5 runs (50 to 57 atoms): 934 to 2,150 s each on 32 vCPUs (AMD EPYC, Intel Xeon).", "a search by a learned potential (OrbMol-v2, with a cheap continuum), with single points and forces by B3LYP-D4 in C-PCM water in PySCF (24 atoms): 503 s on 16 vCPUs (AMD EPYC).", "relaxation of the likeliest forms by B3LYP-D4 in C-PCM water, in PySCF (24 atoms): 1,744 s on 16 vCPUs (AMD EPYC).", "def2-TZVPD single points in PySCF, in four functionals in SMD water, and in ωB97M-V also in C-PCM and a vacuum, 3 runs (21 to 24 atoms): 786 to 1,186 s each on 8 vCPUs (AMD EPYC).", "relaxation with outer waters by B3LYP-D4 in C-PCM water, in PySCF (57 atoms): 942 s on 32 vCPUs (AMD EPYC)."]}